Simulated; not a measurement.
{"formula": "YOF", "space_group": "P4/nmm", "property": "band gap", "method": {"name": "HSE06, without phonons or spin–orbit coupling, but for the values that name the coupling", "program": "dft"}, "notes": ["HSE06's band edges were sought on its k-mesh, at points where the ground state's bands lie at or near their edges, and where its own levels pointed to a narrower gap. So a place that symmetry doesn't fix is usually taken from those bands, and is only rough.", "Coordinates of k are in the reciprocal axes of the conventional cell.", "The remaining notes are on the crystal's structure and ground state.", "A real form can lie above another if it is made at high pressure or temperature. DFT can also misrank two forms, as r²SCAN puts rutile above anatase, and hcp Co above bcc."], "values": {"band_gap_eV": 6.64, "gap_type": "indirect", "valence_top_at": "near k = (0.25, 0.25, 0.5)", "conduction_bottom_at": "Γ", "least_direct_gap_eV": 6.89, "least_direct_gap_at": "Γ", "band_gap_with_spin_orbit_eV": 6.64}, "measured": ["Measured on YOF (R-3m): band gap 7.2 eV (powder)."], "structure": {"origin_choice": 2, "cell": {"a": 3.833, "c": 5.45}, "sites": [["Y", "2c", 0.25, 0.25, 0.2113], ["O", "2a", 0.75, 0.25, 0], ["F", "2b", 0.75, 0.25, 0.5]], "relaxed_in": "r²SCAN", "starting_structure": "a calculated one from the Materials Project"}, "ground_state": {"method": "r²SCAN", "program": "dft", "energy_above_hull_meV_per_atom": 17, "band_gap_eV": 5.59, "magnetic_order": "none"}, "notes_on_the_results": {"notes": ["Spin–orbit coupling doesn't change the gap in r²SCAN on this structure, and so is taken not to change HSE06's.", "The remaining notes are on the crystal's structure and ground state.", "The crystal lies 17 meV per atom above another structure of this formula, a measured one (COD 2106385) in space group R-3m."], "on_the_method": {"known_error": "In our tests on 19 crystals other than halides to which it gave over 6 eV, HSE06 missed the measured gap, mostly an edge of absorption, by 0.65 eV on average, and was usually too narrow."}}, "run_times": {"this_property": ["HSE06 single point with band energies (6 atoms, 64 k-points, bands at 4 k-points): 8 s on 16 vCPUs (AMD EPYC).", "r²SCAN+SOC single point with band energies (6 atoms, 108 k-points, with a search for the band edges over many further k-points): 6 s on 16 vCPUs (AMD EPYC).", "Together these used 3.7 vCPU-minutes.", "Of these, the runs added for a study of the band edges with spin–orbit coupling (methods run: r²SCAN+SOC) used 96 vCPU-seconds.", "A calculation may also rest on runs that weren't added for it."]}}